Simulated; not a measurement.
{"formula": "K2AgSbS4", "space_group": "Pnn2", "property": "doping limits", "method": {"name": "r²SCAN+rVV10 supercells of the charged native defects, at one k-point, corrected for their size, and set against HSE06's band edges", "program": "VASP 6.6.1, with our DFT code for the band edges and the permittivity, and pydefect 0.10.1 for the correction", "known_error": "Where two crystals' limits differed by 0.75 eV or more, the one with the lower value had reached the higher measured carrier density in 26 of 26 p-type pairs, mostly against three oxides, and 36 of 47 n-type ones, and in wide gaps the limits can be too hopeful by 0.7 eV or more."}, "notes": ["A limit is the Fermi level at which the first of these native defects costs nothing, and says nothing of whether a dopant dissolves or is shallow.", "The remaining notes are on the crystal's structure and ground state.", "r²SCAN+rVV10 puts Cu's and Ag's filled d levels too high, so such a compound's gap is typically 0.6 to 1.1 eV too narrow, and can close."], "values": {"host_band_gap_eV": 2.2, "p_type_limit_above_valence_band_eV": null, "n_type_limit_below_conduction_band_eV": 1.18, "growth_for_these_limits": "the only one that competing phases leave", "are_only_lower_bounds": true}, "structure": {"cell": {"a": 10.212, "b": 10.494, "c": 7.852}, "sites": [["K", "2a", 0, 0, 0], ["K", "2b", 0, 0.5, 0.3376], ["K", "4c", 0.2548, 0.2291, 0.4994], ["Ag", "2a", 0, 0, 0.5125], ["Ag", "2b", 0, 0.5, 0.7968], ["Sb", "4c", 0.2281, 0.7742, 0.5001], ["S", "4c", 0.0449, 0.7974, 0.3196], ["S", "4c", 0.075, 0.2783, 0.8438], ["S", "4c", 0.2145, 0.9486, 0.6881], ["S", "4c", 0.2182, 0.577, 0.64]], "relaxed_in": "r²SCAN+rVV10", "starting_structure": "a measured one from the Crystallography Open Database"}, "ground_state": {"method": "r²SCAN+rVV10", "program": "our DFT code", "energy_above_hull_meV_per_atom": 2, "magnetic_order": "none"}, "notes_on_the_results": {"notes": ["The limits are from vacancies of K, Ag, Sb and S; the vacancy of a whole AgSb₂S₈ ion; interstitial K, Ag, Sb and S; the antisites S on K, S on Ag, S on Sb, K on S, Ag on S, Sb on K, Sb on Ag, Ag on Sb and Sb on S. Of the sites of S, only three were calculated. Net charges are in brackets, with any spin. With its electrons paired, each is taken at its usual charges, or, if it has none, at growing charges of both signs, up to one that is too great for it, and beyond 4 only as far as its ions' full charges lead. Unpaired electrons are tried where one of those states has a level for them. A listed state needn't be the defect's stable one anywhere in the gap, and at a high charge may include carriers that the host traps beside it. No molecular ion was calculated as an interstitial. The supercell has 64 atoms, and its images lie 12.9 Å apart. There, at one mean-value k-point, away from Γ, VASP relaxed 138 defect structures with PBEsol, and then, with r²SCAN+rVV10, each defect's best at each charge that it held. A relaxation stops, often at its first step in the second functional, once it is predicted to gain under 4 meV more in the first or 8 meV in the second, and that gain is counted. One that runs out of steps may have up to 50 meV left. The size correction (after Kumagai and Oba) uses a static permittivity of 8.4 to 8.9 by axis.", "Aligned by the mean electrostatic potential, HSE06's valence-band top lies 0.42 eV below r²SCAN+rVV10's, and its conduction-band bottom 0.27 eV above r²SCAN+rVV10's, whose gap is 1.51 eV with the supercell's settings. These values leave out spin–orbit coupling, which hardly changes the ground state's gap. The chemical potentials are bounded by the crystal's competing phases, calculated in our DFT code with r²SCAN+rVV10 at 0 K. Any lower form of its own formula is ignored. These energies put the crystal 2 meV per atom above its competing phases of other formulas, which is within the functional's error, so it is taken as level with them, which narrows the chemical potentials' range or fixes them.", "p-type limit: not settled, since the whole cell rearranged around Sb on K (4+) and one form of Sb on K (2+), which might pin first. The structures that did settle put it at 0.03 eV or more, counted from the valence-band top into the gap. With the Fermi level at that value, interstitial Ag (+) costs nothing. This is with chemical potentials, counted from the elements at 0 K, of −2.51 eV for K, −0.15 eV for Ag, −0.84 eV for Sb and −0.06 eV for S, in equilibrium with solid AgS₂ (structure by analogy), solid KAg₅S₃ from the Materials Project, solid KSbS₂ from the Materials Project and solid K₃SbS₄ from the Materials Project. The limit depends on how stable solid AgS₂ really is, for which only a predicted structure was used.", "In that growth, with the Fermi level at the valence-band top, the formation energies, in the order in which the donors would pin it, are −0.03 eV for interstitial Ag (+), 0.39 eV for Sb on Ag (2+), 0.67 eV for Sb on K (2+), 0.41 eV for interstitial K (+), 0.79 eV for Sb on Ag (+, spin 1/2), 0.82 eV for Ag on S (+), 0.97 eV for S on Sb (+), 1.01 eV for S on Ag (+), 1.02 eV for S on K (+) and 1.42 eV for K on S (+). For the AgSb₂S₈ vacancy (5+), interstitial Sb (5+) and interstitial Sb (3+) there is only a rough estimate from PBEsol, by which each would pin the Fermi level later. Interstitial Ag (+) has 3 S at 2.44 to 2.49 Å and 1 Ag at 2.81 Å, and one Ag atom has moved 1.1 Å away from it.", "n-type limit: 1.18 eV, counted from the conduction-band bottom into the gap. With the Fermi level there, the Ag vacancy (−) costs nothing. This is in the same growth. The limit depends on how stable solid AgS₂ really is, for which only a predicted structure was used.", "In that growth, with the Fermi level at the conduction-band bottom, the formation energies, in the order in which the acceptors would pin it, are −1.18 eV for the Ag vacancy (−), −0.81 eV for the K vacancy (−), −0.72 eV for S on K (3−), −0.44 eV for S on K (2−, spin 1/2), −0.21 eV for S on K (−), 0.06 eV for interstitial S (2−), 0.09 eV for the S vacancy (2−), 0.22 eV for Ag on Sb (3−, spin 1/2), 0.51 eV for Ag on Sb (4−), 0.39 eV for Ag on S (3−), 1.33 eV for K on S (3−), 0.93 eV for Ag on S (2−, spin 1/2), 1.76 eV for K on S (2−, spin 1/2), 1.12 eV for Ag on S (−), 1.56 eV for Sb on S (−) and 1.98 eV for K on S (−). Where a defect costs more at a greater charge, by these energies it never takes that charge with the Fermi level in the gap. For the Sb vacancy (5−), a lower form of S on K (3−), S on K (4−), a lower form of K on S (−) and a lower form of K on S (3−) there is only a rough estimate from PBEsol, by which each would pin the Fermi level later. Around the Ag vacancy (−), its 4 nearest S (at first 2.65 Å away) move about 0.1 Å outwards.", "The S vacancy (2+), the S vacancy (+), S on K (3+), S on K (2+), S on Ag (3+), S on Ag (2+), K on S (3+), K on S (2+), Ag on S (3+), Ag on S (2+), Sb on K (+), Sb on Ag (4+) and Sb on Ag (3+) are left out, since each doesn't hold that charge here, and takes electrons from the valence band or from distant atoms. The S vacancy (−) and interstitial S (−) are left out, since each doesn't hold that charge here, and gives electrons to the conduction band or to distant atoms. Whether a defect holds a charge was tested only in PBEsol or r²SCAN, so a state that is left out might be held with the Fermi level between r²SCAN's band edge and HSE06's. Ag on K wasn't calculated, being neutral at the ions' usual charges. But such an added ion may take another charge, so a limit may be too hopeful."]}, "run_times": {"this_property": ["Our DFT code, r²SCAN single point (32 atoms, 3×3×3 k-mesh): 34 s on 4 vCPUs (AMD EPYC).", "Our DFT code, r²SCAN single point (32 atoms, 54 k-points): 22 s on 16 vCPUs (AMD EPYC).", "Our DFT code, r²SCAN single point with band energies, 3 runs (32 atoms): from 17 s (36 k-points, bands at 4 k-points) to 43 s (3×3×3 k-mesh, bands at 47 k-points) on 16 vCPUs, summing to 85 s.", "Our DFT code, HSE06 single point with band energies (32 atoms, 12 k-points, bands at 2 k-points): 3.9 min on 32 vCPUs (Intel Xeon).", "Our DFT code, r²SCAN DFPT Γ-point phonons, permittivity and Born charges with their ground state (32 atoms, 24 k-points, further k-points of its own for the field's response): 3.7 min on 16 vCPUs (AMD EPYC).", "pydefect, finite-size charge corrections, 164 runs: 2 to 3 s each on 4 vCPUs, summing to 5.7 min.", "Its runs, timed or not, include those on the perfect crystal, and any on an element, but not those behind its hull of competing phases."]}}